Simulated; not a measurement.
{"material": "amorphous SiO₂/largely crystalline HfO₂ with an oxide layer of 75% Dy and 25% Zr", "family": "dipole layers between amorphous silica and largely crystalline hafnia", "design": {"dopant": "Dy", "codopant": "Zr", "share": 25}, "added_cations_1e14_per_cm2": {"Dy": 5.44, "Zr": 1.81}, "method": "Learned potentials made this structure. NEP89 quenched the two films, and PET-MAD relaxed them, and then, with every mass set to 25 u, melted the middle of the stack at 5000 K, held it at 3200 K for 4.5 ps, cooled it to 1400 K in 9 ps and then to 100 K, and relaxed it. r²SCAN in our DFT code at 500 eV (PAW, Γ point, dipole correction) then relaxed it for up to 12 steps, towards 0.12 eV/Å. Atoms tagged 0 stayed where the potentials put them, and those tagged 2 moved as one body. The undoped stacks' and crystalline oxides' values were calculated beforehand in our DFT code, with the same PAW files. A threshold shift is the vacuum step of a blank, which is the same stack with a layer of HfO₂, less this stack's. The learned potential is poor for open 4f shells, so it melted Y in place of Dy, and only the DFT relaxation tells the two apart. There Dy is trivalent, with its 4f electrons held in the core, so their levels are left out of the gap.", "check_against_measurements": "This method missed its check: for six elements, differences between mean shifts were 0.32 V off, where 0.25 was allowed and predicting no change gives 0.44. That supports a large change's direction, and not its size. The other quantities are unchecked. Measured with Dy alone, in other stacks: about −0.25 V from a 1 nm cap, of which an unknown share reached the interface (Van Elshocht et al., Journal of Vacuum Science and Technology B 27, 209, 2009). No measured shift was compared for Zr.", "limits": "There is no silicon channel, gate metal or fixed charge, and the layer was put at the interface by hand. The potentials have no explicit long-range electrostatics. PET-MAD's energies favour large dipoles more than r²SCAN's do, so it probably exaggerates differences between layers. The slab's free faces can set its gap. The melt's height is fixed by an assumed volume for each oxide, which the added thickness mostly repeats.", "note": "This is one small glass. Its step scatters from glass to glass by 0.6 to 1.2 V, depending on the layer, so only the mean of many is a prediction. A state's shares are as our DFT code divides it among the atoms, and another division would give other shares.", "caution": "Some of these results are doubtful; see the notes after them.", "zero_of_the_shifts": "The blank only adds HfO₂ to HfO₂, which should shift nothing, yet its vacuum step lies 0.26 ± 0.05 V from that of the stack with no layer, for an unknown cause. So the zero of these shifts is unsure by about that much, and those from the blank were mostly more negative than the measured ones.", "threshold_shift_of_all_cells_V": {"mean": -0.361, "standard_error": 0.074, "cells": 127, "mean_from_the_stack_with_no_layer": -0.1}, "r2SCAN": {"vacuum_step_hafnia_less_silica_eV": 0.049, "slab_gap_eV": 4.099, "highest_filled_state_shares": {"Si": 0.0, "O": 0.96, "Hf": 0.04, "Zr": 0.0, "Dy": 0.0}, "lowest_empty_state_shares": {"Si": 0.19, "O": 0.67, "Hf": 0.03, "Zr": 0.07, "Dy": 0.04}, "threshold_shift_V": -1.649, "largest_force_left_eV_per_angstrom": 0.066, "dopants": {"Dy": {"effective_coordination_number": 5.47, "oxygen_bond_angstrom": 2.269, "share_of_its_oxygens_on_Si": 0.5, "share_of_its_oxygens_on_Hf": 0.6}, "Zr": {"effective_coordination_number": 5.19, "oxygen_bond_angstrom": 2.077, "share_of_its_oxygens_on_Si": 0.45, "share_of_its_oxygens_on_Hf": 0.64}}, "Si_O_Si_bridges": 39, "oxygens_on_one_Si": 18, "O_O_bonds": 0}, "structure_from_the_learned_potentials": {"cell_angstrom": [10.5, 10.5, 29.0], "elements": "Si Si Si Si O Si O O O O O O O O Si O Si O O O O Si Si O Si O Si Si O Si O Si O O Si O O Si Si O Si O O O Si O Si O O O O O O O O Si O O O Si O O O O O O Si O O O Si O O O O Hf Hf Hf O O Hf O Hf O Hf O O Hf O O Hf Hf O O Hf Hf O O Hf Hf O O O O Hf O O Hf O Hf O O Hf O O O O O O O Hf O O O O Hf Hf O O O O O Hf Hf O O O O O O O O Hf Hf Zr Dy O O O O O Zr O O Dy O Dy Dy O Dy O Dy O O O", "tags": "101101010100101010011001100100000010100100011100110111110010110101011110122222222111122111122121111111221112212121212212111211212211122212122222111111111111111111111", "positions_angstrom": [[4.206, 3.917, 17.864], [0.029, 0.477, 6.137], [4.172, 1.228, 10.844], [1.311, 1.003, 9.757], [0.359, 4.674, 5.498], [9.075, 2.297, 10.958], [9.82, 3.483, 7.52], [7.795, 1.38, 11.366], [0.684, 6.24, 7.708], [7.766, 8.028, 11.544], [0.181, 1.954, 5.486], [3.672, 9.9, 7.789], [9.992, 7.555, 9.88], [10.15, 7.222, 5.509], [4.375, 3.984, 9.399], [7.643, 7.976, 5.587], [10.291, 6.209, 9.078], [6.54, 6.491, 7.385], [8.519, 3.264, 5.217], [4.958, 0.09, 9.876], [2.729, 9.028, 12.854], [5.299, 6.483, 8.397], [2.772, 0.63, 7.188], [4.978, 8.113, 11.912], [9.246, 8.433, 11.014], [7.267, 3.893, 7.439], [9.726, 9.904, 8.658], [1.995, 5.24, 10.982], [4.418, 3.445, 7.888], [9.18, 8.419, 6.014], [9.658, 9.838, 5.338], [4.358, 3.107, 6.318], [4.987, 6.878, 5.306], [2.139, 1.494, 8.416], [2.016, 3.745, 13.684], [1.559, 10.446, 6.346], [4.649, 3.504, 16.352], [0.732, 6.16, 6.078], [6.57, 6.749, 5.797], [5.245, 8.024, 8.965], [3.713, 6.039, 5.969], [9.44, 8.628, 7.633], [3.912, 6.239, 7.573], [5.182, 5.102, 12.629], [4.209, 9.261, 9.168], [2.608, 6.638, 11.544], [8.556, 4.02, 8.394], [9.779, 0.637, 7.582], [7.755, 2.746, 20.081], [0.596, 3.282, 14.325], [2.232, 6.563, 5.576], [0.016, 1.8, 10.352], [5.433, 5.254, 9.484], [10.167, 6.115, 17.947], [8.356, 3.233, 9.78], [7.922, 9.535, 14.77], [7.074, 5.351, 5.146], [8.817, 5.601, 8.717], [9.218, 3.24, 12.251], [9.993, 3.36, 5.909], [0.601, 5.332, 10.166], [2.553, 1.116, 10.826], [3.708, 4.437, 5.621], [0.719, 10.041, 9.352], [3.584, 1.677, 6.229], [1.694, 4.182, 12.153], [7.146, 3.866, 5.815], [2.969, 4.516, 9.897], [3.085, 8.78, 10.199], [8.75, 9.746, 9.962], [3.37, 8.101, 11.689], [5.812, 2.971, 5.584], [4.607, 8.01, 17.275], [0.748, 6.703, 23.801], [7.752, 6.703, 23.794], [4.252, 0.084, 22.323], [6.001, 2.749, 23.424], [7.751, 0.086, 22.325], [6.001, 4.219, 22.031], [9.503, 6.748, 21.838], [9.5, 2.748, 23.43], [9.969, 5.842, 14.953], [9.149, 6.94, 16.342], [6.788, 9.792, 13.659], [7.644, 4.172, 18.525], [6.002, 6.747, 21.838], [9.502, 4.22, 22.04], [5.913, 6.566, 17.042], [10.443, 8.466, 16.226], [8.641, 2.65, 15.171], [0.86, 4.511, 18.558], [7.752, 5.334, 22.321], [7.747, 3.896, 23.851], [0.699, 1.17, 16.628], [0.751, 5.336, 22.326], [4.615, 4.418, 14.448], [4.684, 0.637, 15.465], [7.781, 5.242, 13.074], [7.727, 9.727, 18.246], [2.564, 1.333, 19.736], [2.71, 9.556, 15.469], [5.813, 0.053, 18.117], [2.498, 1.5, 21.841], [2.5, 9.472, 22.04], [9.6, 1.863, 19.707], [0.639, 5.594, 20.192], [7.693, 5.347, 16.834], [0.749, 0.086, 22.326], [6.003, 1.496, 21.841], [6.022, 1.481, 19.64], [2.497, 6.751, 21.843], [1.08, 2.805, 19.601], [4.251, 5.335, 22.322], [4.124, 2.682, 18.967], [4.253, 6.701, 23.796], [7.53, 0.118, 20.121], [9.5, 9.471, 22.035], [4.252, 3.894, 23.849], [4.303, 0.481, 20.297], [6.002, 9.469, 22.034], [4.071, 9.853, 16.941], [0.736, 0.35, 20.104], [7.455, 7.789, 17.593], [0.75, 1.454, 23.801], [9.543, 3.507, 18.338], [9.51, 6.818, 19.763], [2.501, 2.748, 23.426], [9.193, 0.636, 18.194], [7.75, 9.145, 23.851], [0.748, 9.146, 23.852], [2.714, 4.582, 17.861], [5.362, 5.042, 18.327], [10.344, 1.448, 14.995], [2.5, 7.999, 23.428], [4.252, 9.143, 23.85], [0.751, 3.896, 23.854], [2.676, 10.475, 18.225], [7.751, 1.454, 23.8], [7.936, 5.627, 19.978], [4.25, 1.452, 23.795], [2.501, 4.221, 22.037], [9.5, 1.5, 21.844], [6.001, 7.997, 23.424], [9.5, 7.998, 23.424], [3.289, 0.422, 13.955], [6.652, 3.609, 12.086], [7.967, 7.897, 14.864], [9.359, 10.228, 14.394], [6.615, 2.571, 17.904], [2.692, 4.993, 14.435], [10.253, 8.715, 12.194], [9.184, 4.264, 14.075], [3.179, 2.601, 13.793], [7.535, 10.261, 16.184], [0.542, 9.886, 17.835], [4.709, 0.778, 12.282], [6.46, 6.972, 13.177], [6.477, 1.863, 15.848], [9.434, 8.638, 19.039], [6.643, 9.994, 11.556], [6.064, 3.002, 14.02], [0.772, 8.908, 14.075], [5.481, 6.145, 15.148], [4.804, 2.723, 10.416], [1.282, 0.595, 13.831]]}, "structure_after_r2SCAN": {"cell_angstrom": [10.5, 10.5, 29.0], "elements": "Si Si Si Si O Si O O O O O O O O Si O Si O O O O Si Si O Si O Si Si O Si O Si O O Si O O Si Si O Si O O O Si O Si O O O O O O O O Si O O O Si O O O O O O Si O O O Si O O O O Hf Hf Hf O O Hf O Hf O Hf O O Hf O O Hf Hf O O Hf Hf O O Hf Hf O O O O Hf O O Hf O Hf O O Hf O O O O O O O Hf O O O O Hf Hf O O O O O Hf Hf O O O O O O O O Hf Hf Zr Dy O O O O O Zr O O Dy O Dy Dy O Dy O Dy O O O", "tags": "101101010100101010011001100100000010100100011100110111110010110101011110122222222111122111122121111111221112212121212212111211212211122212122222111111111111111111111", "positions_angstrom": [[4.407, 4.007, 17.796], [0.029, 0.477, 6.137], [4.213, 1.224, 10.824], [1.332, 0.988, 9.763], [0.359, 4.674, 5.498], [9.101, 2.28, 10.956], [9.82, 3.483, 7.52], [7.814, 1.358, 11.313], [0.684, 6.24, 7.708], [7.82, 7.998, 11.51], [0.181, 1.954, 5.486], [3.672, 9.9, 7.789], [10.028, 7.56, 9.84], [10.15, 7.222, 5.509], [4.392, 3.983, 9.397], [7.643, 7.976, 5.587], [10.3, 6.192, 9.078], [6.54, 6.491, 7.385], [8.519, 3.264, 5.217], [4.983, 0.089, 9.844], [2.83, 9.004, 12.837], [5.299, 6.483, 8.397], [2.772, 0.63, 7.188], [5.038, 8.077, 11.827], [9.293, 8.413, 10.996], [7.267, 3.893, 7.439], [9.726, 9.904, 8.658], [2.023, 5.233, 10.96], [4.418, 3.445, 7.888], [9.18, 8.419, 6.014], [9.658, 9.838, 5.338], [4.358, 3.107, 6.318], [4.987, 6.878, 5.306], [2.139, 1.494, 8.416], [2.076, 3.756, 13.665], [1.559, 10.446, 6.346], [4.789, 3.516, 16.293], [0.732, 6.16, 6.078], [6.57, 6.749, 5.797], [5.262, 8.034, 8.937], [3.713, 6.039, 5.969], [9.44, 8.628, 7.633], [3.912, 6.239, 7.573], [5.246, 5.085, 12.571], [4.226, 9.262, 9.16], [2.652, 6.626, 11.507], [8.556, 4.02, 8.394], [9.779, 0.637, 7.582], [7.999, 2.818, 19.943], [0.65, 3.292, 14.285], [2.232, 6.563, 5.576], [0.045, 1.796, 10.347], [5.445, 5.254, 9.474], [10.349, 6.169, 17.826], [8.385, 3.24, 9.785], [8.009, 9.527, 14.674], [7.074, 5.351, 5.146], [8.817, 5.601, 8.717], [9.239, 3.189, 12.268], [9.993, 3.36, 5.909], [0.613, 5.321, 10.165], [2.594, 1.1, 10.807], [3.708, 4.437, 5.621], [0.728, 10.036, 9.337], [3.584, 1.677, 6.229], [1.752, 4.177, 12.13], [7.146, 3.866, 5.815], [2.976, 4.51, 9.859], [3.101, 8.777, 10.181], [8.763, 9.734, 9.96], [3.427, 8.079, 11.657], [5.812, 2.971, 5.584], [4.856, 8.077, 17.103], [0.966, 6.811, 23.67], [7.969, 6.81, 23.663], [4.469, 0.192, 22.193], [6.218, 2.856, 23.293], [7.968, 0.194, 22.194], [6.218, 4.327, 21.901], [9.72, 6.855, 21.708], [9.717, 2.856, 23.3], [10.118, 5.903, 14.786], [9.332, 6.967, 16.232], [6.849, 9.755, 13.583], [7.894, 4.231, 18.406], [6.219, 6.854, 21.708], [9.719, 4.327, 21.909], [6.133, 6.618, 16.924], [10.581, 8.519, 16.128], [8.724, 2.635, 15.152], [1.075, 4.602, 18.45], [7.969, 5.441, 22.19], [7.964, 4.004, 23.721], [0.852, 1.177, 16.486], [0.968, 5.443, 22.196], [4.7, 4.413, 14.404], [4.809, 0.67, 15.366], [7.854, 5.23, 13.01], [7.926, 9.779, 18.145], [2.781, 1.425, 19.624], [2.82, 9.594, 15.44], [5.998, 0.169, 17.973], [2.715, 1.607, 21.711], [2.717, 9.58, 21.909], [9.839, 1.931, 19.572], [0.849, 5.692, 20.063], [7.9, 5.358, 16.636], [0.966, 0.194, 22.196], [6.22, 1.604, 21.71], [6.222, 1.566, 19.528], [2.714, 6.858, 21.712], [1.296, 2.896, 19.475], [4.468, 5.442, 22.192], [4.327, 2.792, 18.911], [4.47, 6.808, 23.666], [7.708, 0.179, 19.989], [9.717, 9.578, 21.904], [4.469, 4.001, 23.719], [4.518, 0.564, 20.168], [6.219, 9.576, 21.904], [4.257, 9.912, 16.856], [0.938, 0.447, 19.97], [7.688, 7.805, 17.53], [0.968, 1.561, 23.671], [9.776, 3.563, 18.19], [9.707, 6.899, 19.643], [2.718, 2.856, 23.296], [9.384, 0.684, 18.073], [7.967, 9.252, 23.721], [0.965, 9.254, 23.722], [2.933, 4.698, 17.785], [5.569, 5.135, 18.212], [10.414, 1.444, 14.904], [2.717, 8.106, 23.297], [4.469, 9.251, 23.72], [0.968, 4.004, 23.723], [2.873, 10.545, 18.133], [7.968, 1.561, 23.67], [8.148, 5.692, 19.844], [4.467, 1.559, 23.665], [2.718, 4.328, 21.907], [9.717, 1.607, 21.714], [6.218, 8.104, 23.293], [9.717, 8.105, 23.294], [3.37, 0.433, 13.923], [6.722, 3.589, 12.055], [8.049, 7.889, 14.802], [9.436, 10.219, 14.274], [6.782, 2.686, 17.818], [2.769, 4.994, 14.414], [10.326, 8.694, 12.142], [9.224, 4.291, 14.085], [3.234, 2.604, 13.757], [7.658, 10.265, 16.083], [0.756, 9.931, 17.735], [4.778, 0.771, 12.246], [6.525, 6.948, 13.13], [6.606, 1.874, 15.822], [9.656, 8.721, 18.941], [6.689, 9.96, 11.496], [6.155, 3.001, 13.978], [0.87, 8.913, 14.016], [5.601, 6.125, 15.069], [4.828, 2.72, 10.396], [1.358, 0.578, 13.744]]}, "notes_on_the_results": {"known_limit": "Where our DFT code holds a lanthanide's 4f shell in the core, it uses pslibrary's PAW files with an added f projector. That projector was set by agreement with VASP, so a repeat in VASP isn't wholly independent. "}, "run_times": ["melt and quench of 2 cells with the learned potential PET-MAD, 64 runs (165 atoms): 3,005 to 5,240 s each on 4 vCPUs (AMD EPYC).", "r²SCAN relaxation in our DFT code, 128 runs (165 atoms): 149 to 958 s each on 16 vCPUs (AMD EPYC, Intel Xeon).", "HSE06 single point in our DFT code, 4 runs (165 atoms): 611 to 1,019 s each on 16 vCPUs (AMD EPYC, Intel Xeon)."]}